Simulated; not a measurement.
{"series": "Ions by the loss of all but CO from the acyl radicals XCO, in the gas", "what_changes": "the group X", "about": "These values are gathered from the members' own records, and the series may have further members that aren't given here. A pair of members is compared in the methods that have both. The methods disagree on it if two put it in opposite orders, each by more than any stated margin, and it's otherwise too close to tell if one is within that margin. Signs are counted likewise. A percentage is null where the mean size is within the margin. Agreement between methods doesn't show that they're right.", "quantities": [{"quantity": "the threshold at 0 K of dissociative attachment, with the electron on what is lost, in eV", "methods_and_checks": ["A threshold is the least energy that an electron has to bring for the parts at rest, with no barrier or resonance calculated, and a negative one means that the step gives out energy. Single points in PySCF, in a triple-zeta basis with diffuse functions (quadruple zeta for CCSD(T)), on ωB97X-D3(BJ) structures, with a shared spin–orbit shift and, unless the value is vertical, zero-point energy. A member may never have been made. Each ion has the lowest form that any start reached. Other isomers weren't searched for, and may lie lower. Thresholds of attachment aren't checked against measurements."], "members": [{"member": "e⁻ + HCO → CO + H⁻", "ωB97M-V": -0.15, "PBE0-D3(BJ)": 0.28, "r²SCAN-D4": 0.26, "B2GP-PLYP-D3(BJ)": 0.16, "CCSD(T)": -0.13}, {"member": "e⁻ + FCO → CO + F⁻", "ωB97M-V": -1.87, "PBE0-D3(BJ)": -1.42, "r²SCAN-D4": -1.35, "B2GP-PLYP-D3(BJ)": -1.85, "CCSD(T)": -1.94}, {"member": "e⁻ + ClCO → CO + Cl⁻", "ωB97M-V": -3.29, "PBE0-D3(BJ)": -2.84, "r²SCAN-D4": -2.78, "B2GP-PLYP-D3(BJ)": -3.2, "CCSD(T)": -3.31}, {"member": "e⁻ + HOCO → CO + OH⁻", "ωB97M-V": -0.69, "PBE0-D3(BJ)": -0.19, "r²SCAN-D4": -0.19, "B2GP-PLYP-D3(BJ)": -0.67, "CCSD(T)": -0.83}, {"member": "e⁻ + CH3CO → CO + CH3⁻", "ωB97M-V": 0.4, "PBE0-D3(BJ)": 0.84, "r²SCAN-D4": 0.79, "B2GP-PLYP-D3(BJ)": 0.52, "CCSD(T)": 0.31}], "agreement": {"margin": 0.05, "all methods": {"on_each_member's_sign": {"agree": 4, "disagree": 1}, "on_each_pair's_order": {"agree": 10, "disagree": 0}}, "PBE0-D3(BJ) against ωB97M-V": {"on_each_member's_sign": {"agree": 4, "disagree": 1}, "on_each_pair's_order": {"agree": 10, "disagree": 0}, "mean_difference": 0.454, "mean_absolute_difference_as_percent_of_the_mean_size": 35.5, "mean_absolute_difference_in_changes_between_members_as_percent_of_their_mean_size": 1.6}, "r²SCAN-D4 against ωB97M-V": {"on_each_member's_sign": {"agree": 4, "disagree": 1}, "on_each_pair's_order": {"agree": 10, "disagree": 0}, "mean_difference": 0.466, "mean_absolute_difference_as_percent_of_the_mean_size": 36.4, "mean_absolute_difference_in_changes_between_members_as_percent_of_their_mean_size": 4.0}, "B2GP-PLYP-D3(BJ) against ωB97M-V": {"on_each_member's_sign": {"agree": 4, "disagree": 1}, "on_each_pair's_order": {"agree": 10, "disagree": 0}, "mean_difference": 0.112, "mean_absolute_difference_as_percent_of_the_mean_size": 8.7, "mean_absolute_difference_in_changes_between_members_as_percent_of_their_mean_size": 7.5}, "CCSD(T) against ωB97M-V": {"on_each_member's_sign": {"agree": 5, "disagree": 0}, "on_each_pair's_order": {"agree": 10, "disagree": 0}, "mean_difference": -0.06, "mean_absolute_difference_as_percent_of_the_mean_size": 5.3, "mean_absolute_difference_in_changes_between_members_as_percent_of_their_mean_size": 4.3}}}, {"quantity": "the threshold at 0 K of dissociative ionisation, in eV", "methods_and_checks": ["A threshold is the least energy that an electron has to bring for the parts at rest, with no barrier or resonance calculated, and a negative one means that the step gives out energy. Single points in PySCF, in a triple-zeta basis with diffuse functions (quadruple zeta for CCSD(T)), on ωB97X-D3(BJ) structures, with a shared spin–orbit shift and, unless the value is vertical, zero-point energy. A member may never have been made. Each ion has the lowest form that any start reached. Other isomers weren't searched for, and may lie lower. The check that follows covers only the members that are marked as within it. On 16 measured thresholds of dissociative ionisation (of halomethanes, three hydrides and three carbonyls), ωB97M-V is off by a mean of 0.25 eV (2.1%), which passes the limit of 3% that was set beforehand, as do its trends."], "members": [{"member": "e⁻ + HCO → CO⁺ + H + 2 e⁻", "ωB97M-V": 14.83, "PBE0-D3(BJ)": 14.84, "r²SCAN-D4": 14.78, "B2GP-PLYP-D3(BJ)": 14.69, "CCSD(T)": 14.59}, {"member": "e⁻ + FCO → CO⁺ + F + 2 e⁻", "ωB97M-V": 15.68, "PBE0-D3(BJ)": 15.78, "r²SCAN-D4": 15.77, "B2GP-PLYP-D3(BJ)": 15.53, "CCSD(T)": 15.4}, {"member": "e⁻ + ClCO → CO⁺ + Cl + 2 e⁻", "ωB97M-V": 14.51, "PBE0-D3(BJ)": 14.65, "r²SCAN-D4": 14.62, "B2GP-PLYP-D3(BJ)": 14.34, "CCSD(T)": 14.21}, {"member": "e⁻ + HOCO → CO⁺ + OH + 2 e⁻", "ωB97M-V": 15.23, "PBE0-D3(BJ)": 15.36, "r²SCAN-D4": 15.25, "B2GP-PLYP-D3(BJ)": 15.09, "CCSD(T)": 14.95}, {"member": "e⁻ + CH3CO → CO⁺ + CH3 + 2 e⁻", "ωB97M-V": 14.67, "PBE0-D3(BJ)": 14.75, "r²SCAN-D4": 14.49, "B2GP-PLYP-D3(BJ)": 14.49, "CCSD(T)": 14.36}], "agreement": {"margin": 0.05, "all methods": {"on_each_member's_sign": {"agree": 5, "disagree": 0}, "on_each_pair's_order": {"agree": 9, "disagree": 1}}, "PBE0-D3(BJ) against ωB97M-V": {"on_each_member's_sign": {"agree": 5, "disagree": 0}, "on_each_pair's_order": {"agree": 10, "disagree": 0}, "mean_difference": 0.092, "mean_absolute_difference_as_percent_of_the_mean_size": 0.6, "mean_absolute_difference_in_changes_between_members_as_percent_of_their_mean_size": 10.7}, "r²SCAN-D4 against ωB97M-V": {"on_each_member's_sign": {"agree": 5, "disagree": 0}, "on_each_pair's_order": {"agree": 9, "disagree": 1}, "mean_difference": -0.002, "mean_absolute_difference_as_percent_of_the_mean_size": 0.6, "mean_absolute_difference_in_changes_between_members_as_percent_of_their_mean_size": 24.8}, "B2GP-PLYP-D3(BJ) against ωB97M-V": {"on_each_member's_sign": {"agree": 5, "disagree": 0}, "on_each_pair's_order": {"agree": 10, "disagree": 0}, "mean_difference": -0.156, "mean_absolute_difference_as_percent_of_the_mean_size": 1.0, "mean_absolute_difference_in_changes_between_members_as_percent_of_their_mean_size": 3.8}, "CCSD(T) against ωB97M-V": {"on_each_member's_sign": {"agree": 5, "disagree": 0}, "on_each_pair's_order": {"agree": 10, "disagree": 0}, "mean_difference": -0.282, "mean_absolute_difference_as_percent_of_the_mean_size": 1.9, "mean_absolute_difference_in_changes_between_members_as_percent_of_their_mean_size": 5.5}}}]}